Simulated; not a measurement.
{"formula": "Fe6Ge2Si", "space_group": "P-62m", "property": "surface energy and work function", "of": {"face": "(1 0 -1 0)", "termination": "Fe, with Ge at 0.29 Å beneath it as cut"}, "method": {"name": "r²SCAN on a slab", "program": "dft", "known_error": "In our r²SCAN tests on four faces of Fe and Ni, work functions were 0.25 to 1.0 eV too low, and Fe's mean surface energy matched measurement; other magnets' are untested."}, "notes": ["The slab was started in the crystal's magnetic order, and no other was tried at the face.", "The surface stress is rough: in our test on one face of a metal, it went from 0.8 to 1.9 N/m with the mesh and the thickness.", "The moments are sizes, for each element's outermost atoms, however deep those lie. Each is within a sphere whose radius is about 0.4 of its atom's shortest bond, so a change in that bond at the face changes the value by that alone.", "The cut breaks 30.6 Fe–Ge (2.41 to 2.51 Å) and 20.4 Fe–Fe (2.74 Å) bonds per nm², for the two new faces together.", "The slab is bare and stoichiometric. A learned potential (PET-OMat) chose its cut and starting positions, from which r²SCAN relaxed it. A reconstruction may have been missed, and no other thickness was tried.", "The remaining notes are on the crystal's structure and ground state.", "r²SCAN puts the magnetic metals Cr, Fe and Co too low in energy beside many of their compounds, so one that has been made can seem unstable, most of all where that element is among its competing phases.", "r²SCAN can give a metal moments that are too large, or that the real one lacks, and can choose the wrong order."], "structure": {"cell": {"a": 6.446, "c": 3.04}, "sites": [["Fe", "3f", 0.262, 0, 0], ["Fe", "3g", 0.6151, 0, 0.5], ["Ge", "2c", "1/3", "2/3", 0], ["Si", "1b", 0, 0, 0.5]], "relaxed_in": "r²SCAN", "starting_structure": "a calculated one from the Open Quantum Materials Database", "slab": {"atoms": 18, "thickness_A": 11.2, "surface_cell": {"a": 3.04, "b": 6.45, "gamma": 90.0}}}, "values": {"surface_energy_J_per_m2": 1.69, "work_function_eV": 4.62, "tensile_surface_stress_averaged_over_directions_N_per_m": 2.9, "outer_atoms_move_out_from_slab_middle_A": {"Fe": -0.17}, "moment_within_spheres_of_topmost_atoms_μB": {"Fe": 2.83}, "their_moment_within_spheres_in_the_crystal_μB": {"Fe": 2.64}}, "ground_state": {"method": "r²SCAN", "program": "dft", "energy_above_hull_meV_per_atom": 53, "magnetic_order": "ferromagnetic"}, "run_times": {"this_property": ["The learned potential PET-OMat, first guess at the structure, which DFT may not use (9 atoms): 9 s on 4 vCPUs (AMD EPYC).", "The learned potential PET-OMat, screening and relaxations of candidate slabs, 4 runs (at most 96 atoms): from 24 s (1 face) to 3.3 min (10 faces) on 16 vCPUs (Intel Xeon), summing to 6.0 min.", "r²SCAN relaxation in a fixed cell, 3 runs (spin-polarised, cell with vacuum): from 43 s (36 atoms, 36 k-points, 4 steps) to 2.2 min (36 atoms, 48 k-points, 5 steps) on 16 vCPUs (AMD EPYC), summing to 3.8 min.", "r²SCAN single point, 6 runs (spin-polarised): from 23 s (9 atoms, 1,782 k-points) to 1.7 min (36 atoms, 90 k-points, cell with vacuum) on 16 vCPUs (AMD EPYC), summing to 6.0 min.", "Together these used 4.2 vCPU-hours.", "These runs were for 3 cuts of its faces together."]}}